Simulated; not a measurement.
{"subject": "Segregation of Ta in place of Ru to the coincidence interface of RuAl(110) with O-terminated α-quartz SiO2(0001)", "series": ["Guests in place of Ru at the coincidence interface of RuAl(110) with O-terminated α-quartz SiO2(0001), in which the guest changes", "Ta in place of Ru at the interfaces of RuAl (CsCl type), in which the other material or the faces that meet changes"], "method": "Plane-wave PAW r²SCAN, at a cutoff of 540 eV, with no spin–orbit coupling, zero-point energy or entropy. The periodic cell has 234 sites and one guest for every 1.26 nm² of the interface, 8.4 Å from its images. Its size is fixed, and its second interface, whose atoms are held, is 13.8 Å away across the RuAl. The learned potential PET-MAD proposed forms at the interface from 70 starts. r²SCAN relaxed 7 of those forms, mostly the likeliest to be lowest. The perfect crystal, in a cell of 128 sites, was searched likewise. Throughout, the perfect crystal included, the guest replaces one Ru atom. It may prefer another sort of site, which isn't compared here. A guest beside a vacancy wasn't tried, and a large one may lie lower there. Nor was it tried on the sites of the SiO2 or inside that, where it may lie lower. Relaxations ran to 0.015 eV/Å, looser than the program's default, on 3 k-points with a Gaussian smearing of 0.25 eV. Each energy is a single point on 19 k-points, at a smearing of 0.15 eV, with a search for lower electronic states, extrapolated to no smearing. In those the program solves a few k-points and interpolates to the rest, which isn't its default, and the search's trials take a coarser mesh. The other cells' meshes are about as dense. The other methods are such single points on r²SCAN's lowest structures, scaled to their own volume of RuAl: PBEsol (510 eV, lengths × 0.9975) and RPBE (510 eV, lengths × 1.0131). Neighbours are an element's atoms up to 1.25 times as far as its nearest. A segregation energy is a form's energy less that of the guest's lowest form in the perfect crystal, so a negative one means that the interface binds it. Whether the guest would dissolve or precipitate isn't tested.", "known_errors": "In our tests on 6 cases at interfaces, twice the area moved the lowest segregation energy by 0.04 eV on average (8% of the mean size, and at most 0.11 eV), and the change in the work of separation by 0.07 eV on average (8% of the mean size, and at most 0.18 eV). Harder searches on other potentials found a form over 0.05 eV lower, in the bulk or at the interface, in none of 20 random cases, and on the faces in 4 of 20. None of those tests had a compound wire or SiO2. ", "lab_check": "Too few measurements could be compared to pass or fail our segregation energies at interfaces. Against the only one, a loosely measured enthalpy at Al's interface with Al₂O₃, r²SCAN bound the guest too weakly, by 57% of the measured size.", "clean_interface": {"method": "r²SCAN", "surface_cells_of_wire_and_partner": [10, 6], "angle_between_their_shortest_lattice_vectors_deg": 0.0, "wire_strain_percent": 0, "partner_principal_strains_percent": [1.1, -1.0], "wire_thickness_A": 13.8, "partner_thickness_A": 10.7, "wire_atoms_in_a_full_layer": 20, "wire_atoms_added_at_the_interface": 12, "wires_outer_layers": [{"atoms": 12, "spacing_from_the_partners_first_layer_A": 1.12}], "pairs_across_the_interface": {"Al-O": {"shortest_A": 1.73, "within_2.24_A": {"pairs_per_nm2": 15.1, "mean_A": 1.89}}, "Al-Si": {"shortest_A": 2.64, "within_2.78_A": {"pairs_per_nm2": 0.8, "mean_A": 2.64}}, "Ru-O": {"shortest_A": 2.17, "within_2.54_A": {"pairs_per_nm2": 1.6, "mean_A": 2.18}}, "Ru-Si": {"shortest_A": 3.04, "within_3.08_A": {"pairs_per_nm2": 0.8, "mean_A": 3.04}}}, "work_of_separation_J_m2": 6.27, "parted_face": "The faces keep the interface's own arrangement or number of atoms, so they aren't both perfect.", "work_of_adhesion_against_a_perfect_face_J_m2": 5.44, "work_of_parting_one_layer_within_the_wire_J_m2": 3.55, "bonds_that_the_partners_bare_face_formed_A": {"O-O": [1.61, 1.61, 1.61, 1.61, 1.61, 1.62]}, "partner": "Every layer of it has distorted, by 0.17 to 1.03 Å.", "doubts": ["Some of these results are doubtful; see the notes after them."], "found_by": "learned potentials' searches over translations and the number of the wire's formula units, with the lowest forms relaxed in r²SCAN. The orientation and termination were chosen, and the interface was kept sharp.", "antisites": "The clean interface already has Ru on sites of the crystal's Al (2.4 to 2.6 Å from the plane). Sites here are named by their atoms in the clean cell. So a guest or vacancy in such an atom's place is really on the other sublattice, and its binding includes that antisite's removal, while the other element in its place restores the crystal's order.", "notes_on_the_results": {"doubts": ["It has an electronic state 0.10 eV a cell below the one in which it was relaxed."]}}, "doubts": ["Some of these results are doubtful; see the notes after them."], "in_the_perfect_crystal": [{"form": "in place of Ru", "r²SCAN": {"site_without_the_guest": {"neighbours": "8 Al at a mean 2.58 Å and 6 Ru at a mean 2.98 Å", "Voronoi_volume_A3": 13.3}, "guest_to_neighbours_A": {"Al": [2.77, 2.77, 2.77, 2.77, 2.77, 2.77, 2.77, 2.77], "Ru": [2.81, 2.82, 2.83, 2.83, 2.83, 2.83]}, "guest_Voronoi_volume_A3": 14.6, "largest_move_of_the_host_A": 0.19, "guest_Bader_charge_e": 0.81}}], "at_the_interface": [{"form": "in place of Ru, 2.5 Å from the plane", "such_places_per_nm2": 0.79, "r²SCAN": {"site_without_the_guest": {"neighbours": "8 Ru at a mean 2.59 Å and 5 Al at a mean 3.13 Å", "Voronoi_volume_A3": 14.5}, "guest_to_neighbours_A": {"Ru": [2.48, 2.53, 2.56, 2.57, 2.63, 2.67, 2.7, 2.99], "Al": [2.95, 3.02, 3.02, 3.19, 3.3]}, "guest_Voronoi_volume_A3": 15.0, "largest_move_of_the_host_A": 0.28, "guest_Bader_charge_e": 1.38, "segregation_energy_eV": -2.5}}, {"form": "in place of Ru, 2.6 Å from the plane", "such_places_per_nm2": 0.79, "r²SCAN": {"site_without_the_guest": {"neighbours": "7 Ru at a mean 2.59 Å, 5 Al at a mean 2.97 Å and 2 O at a mean 3.45 Å", "Voronoi_volume_A3": 14.8}, "guest_to_neighbours_A": {"Ru": [2.52, 2.54, 2.57, 2.62, 2.63, 2.73, 2.89], "Al": [2.93, 3.02, 3.03, 3.04, 3.09], "O": [2.98]}, "guest_Voronoi_volume_A3": 15.4, "largest_move_of_the_host_A": 0.39, "guest_Bader_charge_e": 1.34, "segregation_energy_eV": -2.39}}, {"form": "in place of Ru, 2.4 Å from the plane", "such_places_per_nm2": 0.79, "r²SCAN": {"site_without_the_guest": {"neighbours": "8 Ru at a mean 2.61 Å and 4 Al at a mean 3.00 Å", "Voronoi_volume_A3": 14.6}, "guest_to_neighbours_A": {"Ru": [2.53, 2.54, 2.56, 2.58, 2.65, 2.66, 2.71, 2.96], "Al": [2.88, 3.01, 3.02, 3.06, 3.31]}, "guest_Voronoi_volume_A3": 15.0, "largest_move_of_the_host_A": 0.67, "guest_Bader_charge_e": 1.38, "segregation_energy_eV": -2.39}}, {"form": "in place of Ru, 2.6 Å from the plane", "such_places_per_nm2": 0.79, "r²SCAN": {"site_without_the_guest": {"neighbours": "7 Ru at a mean 2.60 Å, 5 Al at a mean 2.93 Å and 2 O at a mean 3.56 Å", "Voronoi_volume_A3": 14.3}, "guest_to_neighbours_A": {"Ru": [2.48, 2.54, 2.58, 2.63, 2.63, 2.66, 2.94], "Al": [2.91, 2.91, 2.96, 2.97, 3.08], "O": [3.35, 4.04]}, "guest_Voronoi_volume_A3": 15.2, "largest_move_of_the_host_A": 0.33, "guest_Bader_charge_e": 1.24, "segregation_energy_eV": -2.12}}, {"form": "in place of Ru, 2.4 Å from the plane", "such_places_per_nm2": 0.79, "r²SCAN": {"site_without_the_guest": {"neighbours": "7 Ru at a mean 2.76 Å and 5 Al at a mean 2.72 Å", "Voronoi_volume_A3": 14.3}, "guest_to_neighbours_A": {"Ru": [2.42, 2.54, 2.61, 2.79, 2.83, 2.97], "Al": [2.72, 2.82, 2.86, 2.87, 2.88]}, "guest_Voronoi_volume_A3": 15.0, "largest_move_of_the_host_A": 0.15, "guest_Bader_charge_e": 1.07, "segregation_energy_eV": -1.17}}, {"form": "in place of Ru, 0.8 Å from the plane (the roomiest site)", "such_places_per_nm2": 0.79, "r²SCAN": {"site_without_the_guest": {"neighbours": "1 O at a mean 2.17 Å, 3 Ru at a mean 2.59 Å and 5 Al at a mean 2.79 Å", "Voronoi_volume_A3": 15.2}, "guest_off_that_site_A": 0.41, "guest_to_neighbours_A": {"O": [1.93], "Ru": [2.44, 2.47, 2.55], "Al": [2.61, 2.74, 2.98, 3.21]}, "guest_Voronoi_volume_A3": 15.0, "largest_move_of_the_host_A": 0.98, "guest_Bader_charge_e": 1.02, "segregation_energy_eV": -1.06}}, {"form": "in place of Ru, 2.6 Å from the plane (the tightest site)", "such_places_per_nm2": 0.79, "r²SCAN": {"site_without_the_guest": {"neighbours": "5 Al at a mean 2.58 Å and 8 Ru at a mean 2.82 Å", "Voronoi_volume_A3": 13.3}, "guest_to_neighbours_A": {"Ru": [2.55, 2.55, 2.57, 2.67, 2.83, 2.84, 3.11], "Al": [2.66, 2.7, 2.77, 2.81, 2.86]}, "guest_Voronoi_volume_A3": 14.2, "largest_move_of_the_host_A": 0.26, "guest_Bader_charge_e": 0.89, "segregation_energy_eV": 0.04}}], "lowest_form": {"segregation_energy_eV": {"r²SCAN": -2.5, "PBEsol": -2.43, "RPBE": -2.29}, "agreement": "The methods agree on the sign. In r²SCAN, PBEsol and RPBE the interface binds the guest. They span 0.21 eV, or 8% of the largest."}, "cohesion": {"method": "The cell is parted between its two materials by 13 Å of vacuum, with a dipole correction, and relaxed. The change in the work of separation is the guest's energy on the faces less that in its lowest form at the interface (Rice and Wang's measure), so a positive one strengthens it and a negative one embrittles it. This is ideal brittle parting, with no plasticity, and it matters only as far as the guest gathers there. r²SCAN relaxed 3 of the potential's forms on the faces. The two materials stay joined at the cell's second interface.", "lab_check": "This sort missed its lab check, of the sign of a guest's effect on adhesion. With the guest in the lowest form that counted on either face, r²SCAN (in some cases r²SCAN+rVV10) had the right sign in 12 of 13 cases where it lowers a measured adhesion, and in 6 of 11 where it raises one (3 of 11 before we found values on oxides' faces unsound, and stopped counting them). With the guest kept on the wire's face those were 9 of 13 and 9 of 11. Most of the measurements are loose, and a bare face can be far more reactive than a real one.", "doubts": ["The bare oxygen-rich face is far more reactive than a real one, and the lowest way of pairing its oxygens wasn't searched for.", "Some of these results are doubtful; see the notes after them."], "with_the_guest_on_the_face_of_the_wire": {"form": "in place of Ru, 2.0 Å beneath the outermost plane of the face of RuAl", "r²SCAN": {"site_without_the_guest": {"neighbours": "7 Ru at a mean 2.64 Å and 5 Al at a mean 2.95 Å", "Voronoi_volume_A3": 15.7}, "guest_to_neighbours_A": {"Ru": [2.55, 2.59, 2.59, 2.59, 2.63, 2.63, 2.96], "Al": [2.95, 3.02, 3.02, 3.24, 3.24]}, "guest_Voronoi_volume_A3": 18.5, "largest_move_of_the_host_A": 0.56, "guest_Bader_charge_e": 1.31, "change_in_work_function_eV": 0.02, "segregation_energy_eV": -2.37}, "change_in_work_of_separation_eV_per_guest": {"r²SCAN": 0.13, "PBEsol": 0.3, "RPBE": 0.21}, "at_this_coverage": {"r²SCAN": {"J_m2": 0.02, "percent_of_the_clean_work": 0.3}}, "agreement": "The methods agree on the sign. In r²SCAN, PBEsol and RPBE it raises the work of this parting, which may not be the easiest. They span 0.17 eV, or 57% of the largest."}, "with_the_guest_on_the_face_of_the_other_material": "No value is given. That parting may be the easier one.", "notes_on_the_results": {"doubts": ["In r²SCAN and RPBE, on the faces, the cell without the guest is magnetic, which may be an artefact.", "The clean RuAl parts more easily within itself, so this isn't where the joint would break, and its own atoms may also gain by staying on the other face.", "So its faces are metastable, and the value of a guest that disturbs them is unsure by up to about 1.3 eV."]}}, "structure": {"about": "The lowest form at the interface, relaxed in r²SCAN, in Å, from the guest outwards. The interface is normal to z.", "cell": [[0.0, 8.436, 0.0], [-14.914, 0.0, 0.0], [-0.48, -0.466, 24.499]], "atoms": "Ta 0.00 0.00 0.00; Ru 1.65 -0.18 1.84; Ru -1.40 2.10 0.20; Ru -1.40 0.00 -2.15; Ru -1.40 -2.16 0.00; Ru 1.63 2.06 -0.10; Ru 1.62 0.01 -2.12; Ru 1.74 -2.06 -0.08; Al 0.11 -2.17 1.99; Ru -2.99 -0.03 -0.06; Al 0.15 -2.11 -2.15; Al 0.11 2.10 -2.17; Al 0.39 2.20 2.27; Al 3.30 0.03 -0.06; O 0.45 0.79 3.41; O -1.06 -1.40 3.29; Al -2.64 -1.73 2.26; Al -3.16 1.48 2.07; Al -2.80 2.16 -2.13; Al -2.83 -2.13 -2.17; Ru 0.47 -4.20 0.14; Al 3.10 2.24 1.84; Al 0.17 0.01 -4.28; Si -0.34 -0.32 4.28; Al 3.17 2.11 -2.18; Al 3.17 -2.07 -2.22; Al 3.32 -2.13 2.07; Ru -1.29 4.04 1.81; O 1.97 2.79 3.19; O -3.55 -0.04 3.11; Ru -4.30 -2.11 0.11; Ru -1.24 4.22 -2.03; Ru -4.34 0.04 -2.16; Ru -4.40 2.13 -0.04; Ru -1.33 -2.10 -4.25; Ru -1.34 2.10 -4.25; Ru 1.69 4.22 -2.12; Ru 1.64 -2.12 -4.25; Ru 1.65 2.14 -4.25; Ru 4.63 0.03 -2.20; Ru 4.68 -2.09 -0.10; Al -2.94 4.20 -0.09; Ru 4.67 2.17 0.02; Al -2.83 0.00 -4.30; Ru 3.06 -4.17 0.01; Al 3.12 0.01 -4.31; O -2.65 -3.40 3.16; O -1.46 0.47 5.13; O 0.68 -1.08 5.29; O 3.31 -3.50 3.13; O 4.63 -1.36 3.19; Al -5.83 -0.02 -0.01; O -4.03 2.76 3.24; Al 0.13 4.22 -4.28; O 1.25 -3.62 4.84; Al 6.18 0.14 -0.28; O -2.03 3.05 4.99; O 4.09 0.93 4.60; Si 2.49 4.03 4.13; Si -4.82 -0.38 4.14; Si -1.45 1.86 5.95; Ru -4.33 -2.08 -4.25; Ru -4.30 2.12 -4.26; Ru -4.31 4.24 -2.17; Al 6.03 -1.32 1.91; Si -3.18 3.87 4.16; Ru -1.31 0.01 -6.40; Al -5.83 -2.10 -2.14; Si 1.23 -2.44 5.96; Al -5.52 2.96 2.02; Ru 1.63 0.02 -6.40; Ru 4.61 4.23 -2.11; Al -2.79 4.24 -4.24; Al -5.84 2.17 -2.23; Si 5.19 -0.15 4.12; Ru 4.63 2.13 -4.28; Ru 4.64 -2.09 -4.31; Al 0.17 -2.10 -6.39; Al 0.14 2.13 -6.40; Al -6.00 -2.41 2.04; Al 3.18 4.23 -4.27; O 0.07 2.16 6.45; Al 6.23 1.96 2.02; Al 6.14 -2.06 -2.23; Al 6.15 2.13 -2.17; O -5.80 -1.41 3.44; O -4.13 -1.06 5.44; O 6.25 0.35 2.96; O 3.43 3.39 5.29; Al -5.89 -4.10 -0.25; Si 3.81 1.94 5.87; Al -5.83 0.03 -4.35; O -2.19 -2.41 6.51; Al -2.80 2.12 -6.38; Al -2.83 -2.09 -6.38; O 2.59 1.40 6.78; O -5.67 0.91 4.65; Al 3.11 -2.08 -6.40; O 2.74 -2.23 6.52; Al 6.14 -4.21 0.00; Al 3.16 2.11 -6.42; Al 6.13 0.02 -4.28; Ru -7.18 2.17 0.07; Ru -7.22 0.03 -2.21; Si -3.76 -2.46 6.14; O -4.09 -3.75 5.22; Ru -7.39 -2.03 0.07; Ru -4.31 0.01 -6.40; O 0.28 -2.89 7.19; Ru -1.33 4.23 -6.37; O -2.36 1.63 7.26; O 6.34 3.05 3.38; Ru 1.68 4.21 -6.36; Si 1.19 1.70 7.54; Ru 4.64 0.00 -6.39; O -6.29 -4.07 2.96; O 5.93 -0.74 5.42; Si -1.20 -2.64 7.77; O 0.77 0.34 8.31; Al -5.83 4.24 -4.26; Al 0.16 0.00 -8.55; O -4.81 2.27 6.71; Al 6.10 4.24 -4.32; Si -6.12 1.89 5.86; Ru -7.30 -2.09 -4.30; O 5.17 2.06 6.72; O 6.72 -3.10 4.63; Ru -4.32 4.23 -6.33; Ru -7.32 2.14 -4.31; Ru -7.38 4.26 -2.20; Ru -1.32 -2.12 -8.52; Al -2.75 0.01 -8.44; Al -5.81 -2.09 -6.39; Al -5.80 2.12 -6.40; Ru 1.63 2.12 -8.52; O -1.21 -1.35 8.75; Si -3.83 1.78 7.88; Si 3.85 -2.65 7.63; Ru 4.60 4.25 -6.41; Ru 1.65 -2.09 -8.56; Al 3.12 0.02 -8.45; Si 6.43 -2.20 5.94; Ru -1.35 2.20 -8.65; Al 6.08 2.13 -6.40; O 5.28 -2.83 6.90; Al 6.14 -2.10 -6.43; O -6.74 3.25 5.28; O -4.61 -2.62 7.48; O 1.34 2.90 8.62; Si -7.50 3.99 4.06; Al 0.26 4.26 -8.39; Si -0.21 -0.29 9.45; O -4.37 0.38 8.48; O -1.71 -3.94 8.58; O 3.91 -1.48 8.74; Ru -7.33 0.02 -6.40; Ru -4.26 2.09 -8.50; Ru -4.36 -2.04 -8.56; Al -2.92 4.28 -8.38; Ru 4.59 -2.08 -8.52; O 3.44 -4.02 8.39; O -7.11 -2.01 6.74; Ru 4.65 2.11 -8.60; Al 3.13 4.23 -8.54; O -7.22 1.24 6.86; Si 6.34 1.52 7.70; O -1.07 0.91 10.09; O -3.78 2.88 9.05; O 5.91 0.13 8.38; Al -5.88 0.06 -8.43; Si -6.15 -2.51 7.94; Si 2.33 3.86 9.45; Al 6.14 0.01 -8.51; Ru -7.31 4.22 -6.39; Si 4.87 -0.42 9.49; O 0.60 -1.02 10.65; Al 0.29 1.84 -10.56; Ru -1.48 0.03 -10.62; Al 0.13 -1.92 -10.57; O 1.55 -3.33 10.12; Ru 1.89 -0.04 -10.64; Si -2.74 3.95 9.69; O 4.01 0.78 10.11; Si -5.24 -0.26 9.68; Al -5.76 4.21 -8.41; Al -2.75 -2.23 -10.52; O -6.20 -1.44 9.15; Ru -1.34 4.09 -10.32; Al 3.07 2.41 -10.49; Al 6.05 4.26 -8.46; Al 3.14 -2.36 -10.56; Ru -4.36 -0.10 -10.40; O 6.56 2.61 8.88; O -3.62 -3.29 10.30; Al -3.02 2.11 -10.80; O -6.61 -3.96 8.43; Ru -7.26 -2.14 -8.59; Ru 4.54 0.10 -10.53; O 2.98 3.05 10.67; O -1.93 3.25 10.88; Ru 1.33 4.24 -10.70; Ru 7.56 2.15 -8.52; Si -1.35 1.83 11.38; O -4.22 -0.80 10.81; Si 1.16 -2.36 11.36; Si 3.69 1.77 11.35; Al -5.77 2.08 -10.39; O -6.19 0.84 10.36; Ru -4.34 4.24 -10.49; O 5.68 -1.08 10.70; Al 6.04 -1.94 -10.44; Si -3.73 -2.18 11.45; O -1.94 -1.58 -12.12; O -1.96 1.57 -12.16; Ru 4.83 4.22 -10.69; O 0.59 -2.68 -12.16; O 6.37 -3.49 10.13; O 0.43 2.59 -12.20; O 3.27 1.46 -12.01; O 2.84 -1.47 -12.13; Al -5.89 -2.17 -10.86; Al 6.21 2.02 -10.82; Si -7.56 3.83 9.55; O -4.30 -2.20 -11.86; Ru -7.23 -0.01 -10.59; O -4.54 2.48 -11.99; O -6.63 3.35 10.80; Si 6.21 -2.45 11.36; Si -6.30 1.95 11.51; O 4.96 2.32 12.20; O 5.63 -2.58 -12.07; Ru 7.64 4.20 -10.40; O -6.98 2.02 -11.88; O -7.37 -2.09 12.21"}, "notes_on_the_results": {"doubts": ["In r²SCAN, at the interface, the final single point has forces of up to 0.26 eV/Å, so the form may lie somewhat lower.", "In r²SCAN and RPBE, at the interface, the cell without the guest is magnetic, which may be an artefact."]}, "run_times": ["relaxations with the learned potential PET-MAD, which propose the guest's sites, 3 runs (128 to 234 atoms): 50 to 1,298 s each on 16 vCPUs (AMD EPYC, Intel Xeon).", "r²SCAN relaxation, 2 runs (128 atoms): 159 to 278 s each on 8 vCPUs (AMD EPYC, Intel Xeon).", "r²SCAN single point, with a search for lower electronic states, in the DFT code, 12 runs (128 to 234 atoms): 33 to 300 s each on one H100.", "r²SCAN single point, with a search for lower electronic states, in the DFT code (128 atoms): 391 s on 16 vCPUs (Intel Xeon).", "PBEsol stresses of the perfect crystal, for its lattice, in the DFT code (2 atoms): 5 s on 16 vCPUs (AMD EPYC).", "PBEsol single point, with a search for lower electronic states, in the DFT code (128 atoms): 111 s on 16 vCPUs (AMD EPYC).", "PBEsol single point, with a search for lower electronic states, in the DFT code (128 atoms): 25 s on one H200.", "RPBE stresses of the perfect crystal, for its lattice, in the DFT code (2 atoms): 5 s on 16 vCPUs (AMD EPYC).", "RPBE single point, with a search for lower electronic states, in the DFT code (128 atoms): 229 s on 16 vCPUs (Intel Xeon).", "RPBE single point, with a search for lower electronic states, in the DFT code (128 atoms): 24 s on one H200.", "r²SCAN relaxation, 9 runs (234 atoms): 197 to 704 s each on 16 vCPUs (AMD EPYC, Intel Xeon).", "r²SCAN single point, with a search for lower electronic states, in the DFT code (234 atoms): 1,563 s on 32 vCPUs (AMD EPYC).", "r²SCAN relaxation, 6 runs (234 atoms): 18 to 109 s each on one H100.", "PBEsol single point, with a search for lower electronic states, in the DFT code, 4 runs (234 atoms): 54 to 86 s each on one H100.", "PBEsol single point, with a search for lower electronic states, in the DFT code (234 atoms): 530 s on 32 vCPUs (Intel Xeon).", "RPBE single point, with a search for lower electronic states, in the DFT code, 4 runs (234 atoms): 66 to 74 s each on one H100.", "RPBE single point, with a search for lower electronic states, in the DFT code (234 atoms): 902 s on 32 vCPUs (AMD EPYC).", "r²SCAN relaxation, in which at least one calculation stopped for want of memory, 4 runs: 857 to 1,460 s each on 16 vCPUs (AMD EPYC, AMD EPYC 9755).", "r²SCAN relaxation, 3 runs (234 atoms): 1,052 to 1,350 s each on 32 vCPUs (AMD EPYC, Intel Xeon)."]}